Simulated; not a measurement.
{"material": "Fddd TiSi₂(111) on I4/mmm Pt₂Si(100)", "family": "joints between two conductors", "design": {"substrate": "Pt2Si", "film": "TiSi2", "fit": 1}, "method": "One abrupt interface between two stoichiometric slabs in vacuum, at 0 K, with the film strained to the substrate. Indices are on the axes of each space group's standard setting. Each crystal was relaxed beforehand in r²SCAN+rVV10 in VASP. The learned potential PET-MAD ranked its faces and endings, and with D3 chose the arrangement, and but for magnetic metals and some other magnets set the film's thinning and inner displacements and each slab's far face, which DFT holds as they are. r²SCAN+rVV10 in our DFT code (PAW, 480 eV, dipole correction) relaxed up to 6 Å on each side of the interface, and the same atoms of each slab alone, for up to three pairs of endings. The values are those of the pair with the highest work of separation less the cost of its two cuts, which is the potential's less what the bare slabs gain in DFT.", "check_against_measurements": {"summary": "The works were compared with published values for 30 pairs. The 6 pairs of solid elements, whose values rest on estimated surface energies, were 0.27 J/m² off (root mean square), but the 24 of a metal on a carbide, nitride or boride, mostly measured as liquid drops and then raised by 28% (the median by which the solid metals' calculated surface energies exceed their liquids' measured surface tensions), were 1.3 J/m² too high on average, and their differences hardly beat predicting none (1.15 against 1.26 J/m²). The work functions of 41 faces, nearly all of elements, were 0.31 eV off, and 0.11 eV too low on average. Works between other compounds, and the distance, are unchecked. About a fifth of the library was added after this comparison: most of its magnets, ordered alloys and semimetals, every crystal of over 24 atoms, and those with Pr, Nd or a noble gas.", "properties": {"work of separation": {"bar": "missed, with an error in a change of 1.18 J/m², against a bar of 0.45 and 1.44 for predicting no change", "least_change_taken_as_resolved": "1.45 J/m²"}, "contact potential": {"bar": "missed, with an error in a change of 0.41 eV, against a bar of 0.30 and 0.82 for predicting no change", "least_change_taken_as_resolved": "0.45 eV"}}}, "warnings": ["Nothing tests how far the two crystals would react in time, or whether this interface could be grown. Other faces, endings or oxygen contents can give very different values."], "substrate": {"formula": "Pt2Si", "space_group": "I4/mmm", "lattice_lengths_A": [3.938, 3.938, 5.954], "face": "(100)", "cells_in_the_ending": 1, "outer_planes_before_relaxing": "Pt₂Si, Pt₂Si at 2.0 Å", "on_the_relaxed_bare_face": "each element's outermost atom lies at a depth of 0.0 Å for Si and 0.1 Å for Pt", "bare_work_function_eV": 5.31}, "film": {"formula": "TiSi2", "space_group": "Fddd", "lattice_lengths_A": [4.777, 8.226, 8.508], "face": "(111)", "cells_in_the_ending": 1, "outer_planes_before_relaxing": "Si, Si at 0.9 Å, Ti at 1.3 Å, Ti at 2.2 Å (the cut goes through a plane of Si₂, and leaves it partly filled, with Si)", "on_the_relaxed_bare_face": "each element's outermost atom lies at a depth of 0.0 Å for Si and 0.9 Å for Ti", "note": "The lattice lengths are the unstrained crystal's, and the bare levels the strained film's.", "bare_work_function_eV": 4.58}, "fit": "2 cells of TiSi₂(111) on 2 of Pt₂Si(100), with [01-1] along [001], in 46.9 Å² and 84 atoms; the film is strained by +4.1% and +0.1% in the plane and −0.5% along its normal", "values": {"work_of_separation_J_per_m2": 2.98, "shortest_distance_across_A": 2.34, "contact_potential_eV": -0.73}, "standard_errors": {}, "definitions": {"work_of_separation_J_per_m2": "The energy to part the interface into two relaxed slabs, with the film still strained.", "shortest_distance_across_A": "The shortest distance between an atom of the substrate and one of the film.", "contact_potential_eV": "The film's work function less the substrate's, on the bare faces that join."}, "search": ["the learned potential PET-MAD, with D3's dispersion, relaxed 32 placings, and has a work of separation of 3.31 J/m² for this one", "Pt₂Si ends, before relaxing and in one cell of its face, in Pt₂Si, Pt₂Si at 2.0 Å", "TiSi₂ ends, before relaxing and in one cell of its face, in Si, Si at 0.9 Å, Ti at 1.3 Å, Ti at 2.2 Å (the cut goes through a plane of Si₂, and leaves it partly filled, with Si)"], "other_endings": [], "bonding": "shortest distance across 2.34 Å (Si–Pt, the film's atom first); contacts within 1.17 times their covalent radii and 0.7 Å of both atoms' shortest: Si–Pt 12.8 per nm² at 2.34–2.54 Å, Si–Si 4.3 per nm² at 2.40–2.56 Å, Ti–Pt 8.5 per nm² at 2.81–2.94 Å, Ti–Si 2.1 per nm² at 2.97 Å", "structure": {"cell_A": [[0.0, 5.954, 0.0], [-7.876, 0.0, 0.0], [0.0, 0.0, 38.4]], "symbols": "Pt Pt Si Pt Pt Si Pt Pt Si Pt Pt Si Pt Pt Si Pt Pt Si Pt Pt Si Pt Pt Si Pt Pt Si Pt Pt Si Pt Pt Si Pt Pt Si Si Si Ti Ti Si Si Si Si Ti Ti Si Si Si Si Ti Ti Si Si Si Si Ti Ti Si Si Si Si Ti Ti Si Si Si Si Ti Ti Si Si Si Si Ti Ti Si Si Si Si Ti Ti Si Si", "substrate_atoms": 36, "positions_from_the_learned_potential_A": [[-3.94, 1.57, 6.74], [-3.94, 4.38, 6.74], [-1.97, 2.98, 6.66], [-1.97, 4.48, 8.68], [-1.97, 1.47, 8.68], [-3.94, 0.0, 8.56], [-3.94, 1.48, 10.62], [-3.94, 4.47, 10.62], [-1.97, 2.98, 10.61], [-1.97, 4.45, 12.59], [-1.97, 1.5, 12.56], [-3.93, 5.95, 12.58], [-3.9, 1.49, 14.49], [-3.97, 4.42, 14.53], [-1.97, 2.97, 14.61], [-2.01, 4.51, 16.51], [-2.15, 1.52, 16.75], [-4.01, 5.85, 16.43], [-0.0, 1.57, 6.74], [-0.0, 4.38, 6.74], [-5.91, 2.98, 6.66], [-5.91, 4.48, 8.68], [-5.91, 1.47, 8.68], [-7.88, 0.0, 8.56], [-7.88, 1.48, 10.62], [-0.0, 4.47, 10.62], [-5.91, 2.98, 10.61], [-5.92, 4.47, 12.57], [-5.91, 1.48, 12.57], [-0.02, 5.95, 12.58], [-0.05, 1.5, 14.53], [-7.87, 4.48, 14.55], [-5.94, 2.99, 14.51], [-5.98, 4.29, 16.67], [-5.89, 1.43, 16.39], [-0.06, 0.18, 16.51], [-2.19, 1.15, 31.74], [-6.0, 1.77, 31.18], [-4.39, 5.84, 30.86], [-3.69, 2.94, 30.05], [-6.09, 3.89, 29.42], [-5.31, 0.94, 28.72], [-3.67, 4.99, 28.44], [-2.92, 2.09, 27.47], [-5.3, 2.99, 27.17], [-4.56, 0.09, 26.26], [-3.0, 4.03, 25.95], [-6.17, 4.03, 25.02], [-4.51, 2.14, 24.74], [-3.74, 5.12, 23.81], [-2.18, 3.1, 23.51], [-5.38, 3.15, 22.57], [-3.8, 1.1, 22.3], [-3.07, 4.14, 21.34], [-5.35, 5.23, 21.07], [-4.59, 2.19, 20.29], [-6.92, 3.18, 19.86], [-2.28, 3.25, 19.0], [-4.56, 4.3, 18.7], [-4.26, 1.97, 17.97], [-6.13, 4.13, 31.74], [-2.07, 4.75, 31.18], [-0.46, 2.87, 30.86], [-7.62, 5.92, 30.05], [-2.15, 0.91, 29.42], [-1.37, 3.92, 28.72], [-7.61, 2.01, 28.44], [-6.86, 5.07, 27.47], [-1.36, 0.01, 27.17], [-0.62, 3.07, 26.26], [-6.94, 1.05, 25.95], [-2.23, 1.05, 25.02], [-0.57, 5.11, 24.74], [-7.68, 2.14, 23.81], [-6.12, 0.12, 23.51], [-1.44, 0.17, 22.58], [-7.76, 4.1, 22.27], [-7.02, 1.11, 21.34], [-1.4, 2.25, 21.12], [-0.66, 5.21, 20.14], [-3.03, 0.23, 19.73], [-6.24, 0.25, 18.89], [-0.64, 1.32, 18.75], [-0.14, 4.11, 17.87]], "relaxed_positions_A": [[-3.94, 1.57, 6.74], [-3.94, 4.38, 6.74], [-1.97, 2.98, 6.66], [-1.97, 4.48, 8.68], [-1.97, 1.47, 8.68], [-3.94, 0.0, 8.56], [-3.94, 1.48, 10.62], [-3.94, 4.47, 10.62], [-1.97, 2.98, 10.61], [-1.97, 4.45, 12.6], [-1.96, 1.5, 12.57], [-3.93, 5.95, 12.58], [-3.91, 1.52, 14.5], [-3.96, 4.42, 14.53], [-1.97, 2.98, 14.63], [-2.04, 4.47, 16.57], [-2.16, 1.52, 16.76], [-4.03, 5.89, 16.37], [-0.0, 1.57, 6.74], [-0.0, 4.38, 6.74], [-5.91, 2.98, 6.66], [-5.91, 4.48, 8.68], [-5.91, 1.47, 8.68], [-7.88, 0.0, 8.56], [-7.88, 1.48, 10.62], [-0.0, 4.47, 10.62], [-5.91, 2.98, 10.61], [-5.92, 4.48, 12.58], [-5.92, 1.49, 12.59], [-0.02, 5.96, 12.59], [-0.05, 1.51, 14.56], [-7.89, 4.49, 14.58], [-5.95, 3.01, 14.53], [-5.98, 4.34, 16.67], [-5.87, 1.5, 16.45], [-0.01, 0.17, 16.52], [-2.17, 1.12, 31.85], [-5.99, 1.74, 31.3], [-4.38, 5.81, 30.98], [-3.67, 2.91, 30.17], [-6.08, 3.85, 29.54], [-5.3, 0.9, 28.84], [-3.66, 4.95, 28.56], [-2.91, 2.06, 27.59], [-5.28, 2.96, 27.29], [-4.54, 0.06, 26.37], [-2.98, 3.99, 26.06], [-6.15, 3.99, 25.14], [-4.49, 2.1, 24.85], [-3.72, 5.08, 23.93], [-2.17, 3.07, 23.62], [-5.36, 3.12, 22.68], [-3.78, 1.1, 22.4], [-3.04, 4.12, 21.43], [-5.32, 5.16, 21.13], [-4.56, 2.16, 20.39], [-6.89, 3.14, 19.89], [-2.23, 3.2, 19.07], [-4.47, 4.31, 18.64], [-4.23, 1.93, 18.06], [-6.11, 4.09, 31.85], [-2.05, 4.72, 31.3], [-0.44, 2.83, 30.98], [-7.61, 5.89, 30.17], [-2.14, 0.88, 29.54], [-1.36, 3.88, 28.84], [-7.6, 1.98, 28.56], [-6.84, 5.03, 27.59], [-1.34, -0.02, 27.29], [-0.61, 3.03, 26.37], [-6.92, 1.02, 26.06], [-2.22, 1.02, 25.14], [-0.55, 5.08, 24.85], [-7.66, 2.11, 23.93], [-6.1, 0.09, 23.62], [-1.42, 0.13, 22.68], [-7.73, 4.09, 22.34], [-6.98, 1.09, 21.44], [-1.37, 2.19, 21.19], [-0.63, 5.18, 20.22], [-2.99, 0.21, 19.81], [-6.21, 0.21, 18.97], [-0.61, 1.28, 18.75], [-0.14, 4.21, 17.96]], "largest_force_eV_per_A": 0.047}, "run_times": ["structure search with the learned potential PET-MAD and D3 (84 atoms): 163 s on 16 vCPUs (AMD EPYC).", "r²SCAN+rVV10 relaxation of a slab in our DFT code, 3 runs (36 to 84 atoms): 68 to 148 s each on 16 vCPUs (AMD EPYC, Intel Xeon).", "r²SCAN+rVV10 single point of a slab in our DFT code, 3 runs (36 to 84 atoms): 73 to 160 s each on 16 vCPUs (Intel Xeon)."]}